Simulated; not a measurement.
{"formula": "Nb6OsPt", "space_group": "Pm-3", "property": "relaxed structure and formation energy", "method": {"name": "r²SCAN", "program": "dft", "known_error": "On alloys and other crystals with few anions or none in our tests, it missed measured formation enthalpies by 0.05 eV per atom and volumes by 1.5% on average. Its competing phases and elements may have used any of our builds. Put on one zero, their energies agreed within 0.13 meV per atom in nine of ten, but about one magnetic run in fifty ended in another state."}, "notes": ["A learned potential took the relaxation's first steps, and DFT finished it. No distortion of lower symmetry was looked for, except any that an order of spins or orbitals brings, so the crystal may be unstable against one.", "The values with spin–orbit coupling rest on a further run, with no atom moved. All the others leave it out.", "The hull is built from a list of measured and predicted phases of these elements, in the same method. Most of those were relaxed by a learned potential and then loosely by DFT, which in a few left the potential's cell as it was.", "In our tests the cohesive energies of 22 transition metals missed by 0.4 eV per atom on average, and a compound carries its elements' errors in proportion.", "The states at the Fermi level are averaged over about 0.1 eV.", "The formation energy is relative to bcc Nb, hcp Os and fcc Pt.", "Our list of phases has no other structure of this formula, so none was compared."], "structure": {"cell": {"a": 5.16}, "sites": [["Nb", "6f", 0.2473, 0, 0.5], ["Os", "1a", 0, 0, 0], ["Pt", "1b", 0.5, 0.5, 0.5]], "relaxed_in": "r²SCAN", "before_relaxation": {"source": "a calculated one, made by putting other elements into a structure from the Materials Project or the Crystallography Open Database and relaxing it with the learned potential PET-OMat", "space_group": "Pm-3", "cell": {"a": 5.188}, "sites": [["Nb", "6f", 0.2468, 0, 0.5], ["Os", "1a", 0, 0, 0], ["Pt", "1b", 0.5, 0.5, 0.5]]}}, "values": {"formation_energy_eV_per_atom": -0.399, "energy_above_hull_meV_per_atom": 0, "cohesive_energy_eV_per_atom": 6.95, "band_gap_eV": 0.0, "states_at_fermi_level_per_eV_per_atom": 0.57, "unenhanced_sommerfeld_coefficient_mJ_per_K2_per_mol_of_atoms": 1.34, "density_g_per_cm3": 11.39, "volume_Å3_per_atom": 17.18, "magnetic_order": "none", "formation_energy_with_spin_orbit_eV_per_atom": -0.409, "band_gap_with_spin_orbit_eV": 0.0, "states_at_fermi_level_with_spin_orbit_per_eV_per_atom": 0.58, "dimensions_of_bonding": 3, "is_polar": false, "nearest_neighbours_Å": {"Nb–Nb": 2.55, "Nb–Os": 2.88, "Nb–Pt": 2.89}, "neighbours": {"Nb": "10 Nb (1 at 2.55, 1 at 2.61 and 8 at 3.16 Å), 2 Os at 2.88 Å and 2 Pt at 2.89 Å", "Os": "12 Nb at 2.88 Å [icosahedron]", "Pt": "12 Nb at 2.89 Å [icosahedron]"}, "lowest_mixture_of_other_formulas": [{"formula": "Nb12OsPt3", "space_group": "Pmmm", "share_of_atoms": 0.667, "formation_energy_eV_per_atom": -0.431, "structure_is_by_analogy": true}, {"formula": "Nb3Os", "space_group": "Pm-3n", "share_of_atoms": 0.333, "formation_energy_eV_per_atom": -0.308, "structure_is_from": "the Materials Project"}], "energy_above_that_mixture_meV_per_atom": -9}, "notes_on_the_results": {"notes": ["The relaxed crystal is itself among the listed phases, one from OQMD.", "No lower state came from starting with parallel spins."]}, "run_times": {"relaxation_and_ground_state": ["The learned potential PET-MAD, first guess at the structure, which DFT may not use (8 atoms): 11 s on 4 vCPUs (Intel Xeon).", "r²SCAN single point, 5 runs (8 atoms): from 7 s (250 k-points, light settings) to 13 s (686 k-points) on 4 vCPUs (Intel Xeon), summing to 53 s.", "r²SCAN relaxation (8 atoms, 250 k-points, 5 steps): 12 s on 4 vCPUs (Intel Xeon).", "r²SCAN single point with band energies (8 atoms, 432 k-points, bands at 100 k-points): 15 s on 4 vCPUs (Intel Xeon).", "r²SCAN single point with density of states (8 atoms, 128 k-points, 1,024-point k-mesh for the density of states): 10 s on 4 vCPUs (Intel Xeon).", "r²SCAN+SOC single point with density of states (8 atoms, 128 k-points, 1,024-point k-mesh for the density of states): 27 s on 16 vCPUs (Intel Xeon).", "Together these used 14 vCPU-minutes."]}}